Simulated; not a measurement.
{"formula": "ZnBe3Te4", "space_group": "P-43m", "property": "band gap", "method": {"name": "HSE06, without phonons or spin–orbit coupling, but for the values that name the coupling", "program": "dft", "known_error": "In our tests on 150 semiconductors to which it gave 1 to 4 eV, HSE06 missed the measured gap by 0.3 eV on average, and was up to about 1 eV too narrow in ionic ones."}, "notes": ["The change that spin–orbit coupling makes to the gap is from HSE06 made self-consistent with it.", "In our tests on 16 gaps under 4 eV, HSE06 with the coupling was 0.2 eV narrower than measured on average, and it can be 1 eV narrower in an ionic crystal."], "values": {"band_gap_eV": 2.71, "gap_type": "direct", "valence_top_at": "Γ", "conduction_bottom_at": "Γ", "least_direct_gap_eV": 2.71, "band_gap_with_spin_orbit_eV": 2.4, "least_direct_gap_with_spin_orbit_eV": 2.4}, "structure": {"cell": {"a": 5.777}, "sites": [["Zn", "1a", 0, 0, 0], ["Be", "3c", 0, 0.5, 0.5], ["Te", "4e", 0.2596, 0.2596, 0.2596]], "relaxed_in": "r²SCAN", "starting_structure": "a calculated one, made by putting other elements into a structure from the Materials Project or the Crystallography Open Database and relaxing it with the learned potential PET-OMat"}, "ground_state": {"method": "r²SCAN", "program": "dft", "energy_above_hull_meV_per_atom": 17, "band_gap_eV": 2.26, "band_gap_with_spin_orbit_eV": 1.98, "magnetic_order": "none"}, "run_times": {"this_property": ["HSE06 single point, 2 runs (8 atoms): 6 s (3×3×3 k-mesh) and 14 s (54 k-points) on 16 vCPUs (AMD EPYC).", "HSE06+SOC single point (8 atoms, 3×3×3 k-mesh): 33 s on 16 vCPUs (AMD EPYC).", "Together these used 14 vCPU-minutes."]}}